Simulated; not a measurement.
{"formula": "Co3NiP2", "space_group": "Pmc2_1", "property": "orbital make-up of the electronic states", "method": {"name": "r²SCAN, with Löwdin's projections of the states", "program": "our DFT code", "known_error": "In our tests on 61 crystals, our DFT code and VASP agreed within 0.05 eV on a centre and 1 point on a share nine times in ten, but another choice of orbitals often changes a share by 10 to 60% of itself, and typically moves a centre by 0.1 eV, or by 0.3 for an early metal's d and 0.7 for a metal's p."}, "notes": ["Our DFT code projects the states on free atoms' orbitals, made orthogonal by Löwdin's method, and our own script averages over energy, so counts and shares are approximate.", "A shell's centre is the mean energy of the middle 80% of its filled states, over all its element's atoms, and its marks are the means around their 10% and 90% points. Its count includes its share of the bonds, so a formally empty shell has one too.", "Energies are from the Fermi level, and states are counted down to −12 eV, or −17 for P 3p. A shell may have gaps between its marks, so its centre is a mean and needn't be a level. Weight in a distant band can pull a mark far out, and the centre too.", "Densities of states are of both spins, and are converged to about 5%, except beside narrow peaks and in dips. Those at the Fermi level are averaged over about 0.1 eV, so beside a steep edge they take in its tail.", "The rest of the states lies in shells that aren't named, such as most elements' outer s, or in no orbital, as between the atoms. Most metals' empty p shells aren't projected on, so their neighbours' counts and shares take in part of that weight.", "The remaining notes are on the crystal's structure and ground state.", "r²SCAN puts the magnetic metals Cr, Fe and Co too low in energy beside many of their compounds, so one that has been made can seem unstable, most of all where that element is among its competing phases.", "r²SCAN can give a metal moments that are too large, or that the real one lacks, and can choose the wrong order."], "values": {"filled_shells": {"Co 3d": {"electrons_per_atom": 7.9, "centre_eV": -2.21, "lower_mark_eV": -4.9, "upper_mark_eV": -0.6}, "Ni 3d": {"electrons_per_atom": 8.8, "centre_eV": -2.1, "lower_mark_eV": -4.2, "upper_mark_eV": -0.7}, "P 3p": {"electrons_per_atom": 3.7, "centre_eV": -5.77, "lower_mark_eV": -7.7, "upper_mark_eV": -3.0}}, "states_at_the_fermi_level_per_eV_per_atom": 0.34, "mean_states_per_eV_per_atom_in_ranges_from_the_fermi_level": {"−1.5 to 0 eV": 1.31, "−0.3 to 0 eV": 0.87, "0 to 0.3 eV": 0.24, "0 to 1.5 eV": 0.45}, "shares_at_the_fermi_level_percent": {"Co 3d": 68, "Ni 3d": 18, "P 3p": 9, "the rest": 5}, "states_at_the_fermi_level_per_eV_per_atom_of_its_element": {"Co 3d": 0.47, "Ni 3d": 0.36, "P 3p": 0.089}}, "structure": {"cell": {"a": 3.436, "b": 6.49, "c": 5.7}, "sites": [["Co", "2a", 0, 0.085, 0], ["Co", "2a", 0, 0.3177, 0.3918], ["Co", "2b", 0.5, 0.1841, 0.6769], ["Ni", "2b", 0.5, 0.4084, 0.0659], ["P", "2a", 0, 0.3729, 0.7743], ["P", "2b", 0.5, 0.1258, 0.2971]], "relaxed_in": "r²SCAN", "starting_structure": "a guess, made by putting other elements into another crystal's structure, and relaxing or resizing it with learned potentials"}, "ground_state": {"method": "r²SCAN", "program": "our DFT code", "energy_above_hull_meV_per_atom": 34, "magnetic_order": "antiferromagnetic"}, "notes_on_the_results": {"notes": ["Within 1.5 eV of the Fermi level the density of states, per eV and atom and averaged over about 0.1 eV, is highest (1.98) at the lower end of that range. Within 1.5 eV of the Fermi level it is lowest (0.23) at +0.15 eV."]}, "run_times": {"this_property": ["Our DFT code, r²SCAN single point with density of states (24 atoms, 6×6×6 k-mesh, 1,452-point k-mesh for the density of states, spin-polarised): 3.8 min on 16 vCPUs (AMD EPYC)."]}}